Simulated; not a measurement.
{"formula": "Au3TaTe4", "space_group": "P-43m", "property": "surface energy and band edges", "of": {"face": "(1 1 0)", "termination": "half a plane of Au2Te2, with AuTaTe2 at 2.21 Å beneath it as cut"}, "method": {"name": "r²SCAN+rVV10 on a slab, with HSE06 for the band edges that are marked so", "program": "dft", "known_error": "In our tests on ten faces, ionisation energies were on average 0.4 eV off in HSE06 and 0.8 in r²SCAN, and up to 1.1 and 1.7 too low (MgO), and seven faces' affinities 0.3 and 0.4 eV off on average, and up to 0.9 and 1.2; the surface energy is untested."}, "notes": ["The band edges are the crystal's own, and leave out the face's states in the gap.", "The cut leaves half of one plane on each side, and a face that ends in a whole plane can have very different values.", "The cut breaks 7.3 Au–Te (2.70 Å) bonds per nm², besides 3.7 Au–Ta (3.11 Å) contacts, for the two new faces together.", "The slab is bare and stoichiometric. A learned potential (PET-OMat) chose its cut and starting positions, from which r²SCAN+rVV10 relaxed it, with its middle held. A reconstruction may have been missed.", "The values leave out spin–orbit coupling.", "The remaining notes are on the crystal's structure and ground state.", "The gap in r²SCAN+rVV10 is typically 20 to 30% too narrow, by our tests."], "values": {"surface_energy_J_per_m2": 0.56, "ionisation_energy_eV": 4.52, "electron_affinity_eV": 3.16, "ionisation_energy_hse06_eV": 4.66, "electron_affinity_hse06_eV": 2.91, "gap_at_face_eV": 1.1, "empty_surface_states_below_conduction_bottom_eV": 0.26, "tensile_surface_stress_averaged_over_directions_N_per_m": 0.3, "outer_atoms_move_out_from_slab_middle_A": {"Te": -0.03, "Au": -0.37}}, "structure": {"cell": {"a": 6.212}, "sites": [["Au", "3c", 0, 0.5, 0.5], ["Ta", "1b", 0.5, 0.5, 0.5], ["Te", "4e", 0.2468, 0.2468, 0.2468]], "relaxed_in": "r²SCAN+rVV10", "starting_structure": "a calculated one from the Alexandria database", "slab": {"atoms": 40, "thickness_A": 22.0, "surface_cell": {"a": 6.21, "b": 8.79, "gamma": 90.0}}}, "ground_state": {"method": "r²SCAN+rVV10", "program": "dft", "energy_above_hull_meV_per_atom": 8, "magnetic_order": "none"}, "run_times": {"this_property": ["The learned potential PET-OMat, first guess at the structure, which DFT may not use (8 atoms): 12 s on 4 vCPUs (AMD EPYC).", "The learned potential PET-OMat, screening and relaxations of candidate slabs, 3 runs (at most 128 atoms): from 48 s (1 face) to 2.4 min (8 faces) on 16 vCPUs, summing to 4.3 min.", "r²SCAN+rVV10 single point, 11 runs (cell with vacuum): from 22 s (48 atoms, 4 k-points) to 2.2 min (32 atoms, 81 k-points) on 16 vCPUs (Intel Xeon), summing to 10 min.", "r²SCAN+rVV10 single point, 9 runs: from 10 s (8 atoms, 4×4×4 k-mesh) to 2.7 min (8 atoms, 931 k-points) on 4 vCPUs (Intel Xeon), summing to 7.1 min.", "r²SCAN+rVV10 relaxation in a fixed cell, 7 runs (cell with vacuum): from 23 s (24 atoms, 6 k-points, 5 steps) to 1.8 min (64 atoms, 4 k-points, 4 steps) on 16 vCPUs (Intel Xeon), summing to 7.8 min.", "r²SCAN+rVV10 single point with band energies, 3 runs (cell with vacuum): from 1.7 min (40 atoms, 49 k-points, bands at 7 k-points) to 2.3 min (40 atoms, 12 k-points, bands at 20 k-points) on 16 vCPUs (Intel Xeon), summing to 6.1 min.", "r²SCAN+rVV10 single point with band energies, 2 runs (8 atoms, bands at 1 k-point): 9 s (54 k-points) and 9 s (32 k-points) on 4 vCPUs (Intel Xeon).", "HSE06 single point with band energies (8 atoms, 54 k-points, bands at 4 k-points): 41 s on 16 vCPUs (Intel Xeon).", "HSE06 single point, 3 runs (cell with vacuum): from 59 s (24 atoms, 4 k-points) to 3.1 min (48 atoms, 4 k-points) on 16 vCPUs (Intel Xeon), summing to 6.9 min.", "Together these used 10 vCPU-hours.", "These runs were for 4 cuts of its faces together."]}}